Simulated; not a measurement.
{"series": "Ions by the loss of F from TaH₅₋ₙFₙ, in the gas", "what_changes": "the number of H ligands that F replaces, n", "about": "These values are gathered from the members' own records, and the series may have further members that aren't given here. A pair of members is compared in the methods that have both. The methods disagree on it if two put it in opposite orders, each by more than any stated margin, and it's otherwise too close to tell if one is within that margin. Signs are counted likewise. A percentage is null where the mean size is within the margin. Agreement between methods doesn't show that they're right.", "quantities": [{"quantity": "the threshold at 0 K of dissociative attachment, with the electron on what is lost, in eV", "methods_and_checks": ["A threshold is the least energy that an electron has to bring for the parts at rest, with no barrier or resonance calculated, and a negative one means that the step gives out energy. Single points in PySCF, in a triple-zeta basis with diffuse functions (quadruple zeta for CCSD(T)), on ωB97X-D3(BJ) structures, with a shared spin–orbit shift and, unless the value is vertical, zero-point energy. A member may never have been made. Each ion has the lowest form that any start reached. Other isomers weren't searched for, and may lie lower. Thresholds of attachment aren't checked against measurements."], "members": [{"member": "e⁻ + TaH2F3 → TaH2F2 + F⁻", "ωB97M-V": 2.38, "PBE0-D3(BJ)": 2.46, "r²SCAN-D4": 2.65, "B2GP-PLYP-D3(BJ)": 2.45, "CCSD(T)": 2.42}, {"member": "e⁻ + TaHF4 → TaHF3 + F⁻", "ωB97M-V": 2.68, "PBE0-D3(BJ)": 2.72, "r²SCAN-D4": 2.88, "B2GP-PLYP-D3(BJ)": 2.73, "CCSD(T)": 2.74}, {"member": "e⁻ + TaF5 → TaF4 + F⁻", "ωB97M-V": 2.63, "PBE0-D3(BJ)": 2.66, "r²SCAN-D4": 2.81, "B2GP-PLYP-D3(BJ)": 2.67, "CCSD(T)": 2.67}], "agreement": {"margin": 0.05, "all methods": {"on_each_member's_sign": {"agree": 3, "disagree": 0}, "on_each_pair's_order": {"agree": 2, "disagree": 0, "too_close_to_tell": 1}}, "PBE0-D3(BJ) against ωB97M-V": {"on_each_member's_sign": {"agree": 3, "disagree": 0}, "on_each_pair's_order": {"agree": 2, "disagree": 0, "too_close_to_tell": 1}, "mean_difference": 0.05, "mean_absolute_difference_as_percent_of_the_mean_size": 2.0, "mean_absolute_difference_in_changes_between_members_as_percent_of_their_mean_size": 16.7}, "r²SCAN-D4 against ωB97M-V": {"on_each_member's_sign": {"agree": 3, "disagree": 0}, "on_each_pair's_order": {"agree": 2, "disagree": 0, "too_close_to_tell": 1}, "mean_difference": 0.217, "mean_absolute_difference_as_percent_of_the_mean_size": 8.5, "mean_absolute_difference_in_changes_between_members_as_percent_of_their_mean_size": 30.0}, "B2GP-PLYP-D3(BJ) against ωB97M-V": {"on_each_member's_sign": {"agree": 3, "disagree": 0}, "on_each_pair's_order": {"agree": 2, "disagree": 0, "too_close_to_tell": 1}, "mean_difference": 0.0533, "mean_absolute_difference_as_percent_of_the_mean_size": 2.1, "mean_absolute_difference_in_changes_between_members_as_percent_of_their_mean_size": 10.0}, "CCSD(T) against ωB97M-V": {"on_each_member's_sign": {"agree": 3, "disagree": 0}, "on_each_pair's_order": {"agree": 2, "disagree": 0, "too_close_to_tell": 1}, "mean_difference": 0.0467, "mean_absolute_difference_as_percent_of_the_mean_size": 1.8, "mean_absolute_difference_in_changes_between_members_as_percent_of_their_mean_size": 6.7}}}, {"quantity": "the threshold at 0 K of dissociative ionisation, in eV", "methods_and_checks": ["A threshold is the least energy that an electron has to bring for the parts at rest, with no barrier or resonance calculated, and a negative one means that the step gives out energy. Single points in PySCF, in a triple-zeta basis with diffuse functions (quadruple zeta for CCSD(T)), on ωB97X-D3(BJ) structures, with a shared spin–orbit shift and, unless the value is vertical, zero-point energy. A member may never have been made. Each ion has the lowest form that any start reached. Other isomers weren't searched for, and may lie lower. The check that follows covers only the members that are marked as within it. On 16 measured thresholds of dissociative ionisation (of halomethanes, three hydrides and three carbonyls), ωB97M-V is off by a mean of 0.25 eV (2.1%), which passes the limit of 3% that was set beforehand, as do its trends."], "members": [{"member": "e⁻ + TaH2F3 → TaH2F2⁺ + F + 2 e⁻", "ωB97M-V": 13.8, "PBE0-D3(BJ)": 13.73, "r²SCAN-D4": 13.93, "B2GP-PLYP-D3(BJ)": 13.82, "CCSD(T)": 13.83}, {"member": "e⁻ + TaHF4 → TaHF3⁺ + F + 2 e⁻", "ωB97M-V": 13.69, "PBE0-D3(BJ)": 13.59, "r²SCAN-D4": 13.77, "B2GP-PLYP-D3(BJ)": 13.7, "CCSD(T)": 13.72}], "agreement": {"margin": 0.05, "all methods": {"on_each_member's_sign": {"agree": 2, "disagree": 0}, "on_each_pair's_order": {"agree": 1, "disagree": 0}}, "PBE0-D3(BJ) against ωB97M-V": {"on_each_member's_sign": {"agree": 2, "disagree": 0}, "on_each_pair's_order": {"agree": 1, "disagree": 0}, "mean_difference": -0.085, "mean_absolute_difference_as_percent_of_the_mean_size": 0.6, "mean_absolute_difference_in_changes_between_members_as_percent_of_their_mean_size": 27.3}, "r²SCAN-D4 against ωB97M-V": {"on_each_member's_sign": {"agree": 2, "disagree": 0}, "on_each_pair's_order": {"agree": 1, "disagree": 0}, "mean_difference": 0.105, "mean_absolute_difference_as_percent_of_the_mean_size": 0.8, "mean_absolute_difference_in_changes_between_members_as_percent_of_their_mean_size": 45.5}, "B2GP-PLYP-D3(BJ) against ωB97M-V": {"on_each_member's_sign": {"agree": 2, "disagree": 0}, "on_each_pair's_order": {"agree": 1, "disagree": 0}, "mean_difference": 0.015, "mean_absolute_difference_as_percent_of_the_mean_size": 0.1, "mean_absolute_difference_in_changes_between_members_as_percent_of_their_mean_size": 9.1}, "CCSD(T) against ωB97M-V": {"on_each_member's_sign": {"agree": 2, "disagree": 0}, "on_each_pair's_order": {"agree": 1, "disagree": 0}, "mean_difference": 0.03, "mean_absolute_difference_as_percent_of_the_mean_size": 0.2, "mean_absolute_difference_in_changes_between_members_as_percent_of_their_mean_size": 0.0}}}, {"quantity": "the threshold at 0 K of dissociative attachment, with the electron on what remains, in eV", "methods_and_checks": ["A threshold is the least energy that an electron has to bring for the parts at rest, with no barrier or resonance calculated, and a negative one means that the step gives out energy. Single points in PySCF, in a triple-zeta basis with diffuse functions (quadruple zeta for CCSD(T)), on ωB97X-D3(BJ) structures, with a shared spin–orbit shift and, unless the value is vertical, zero-point energy. A member may never have been made. Each ion has the lowest form that any start reached. Other isomers weren't searched for, and may lie lower. Thresholds of attachment aren't checked against measurements."], "members": [{"member": "e⁻ + TaH2F3 → TaH2F2⁻ + F", "note": "The triplet of TaH2F2⁻ lies too close to its singlet to be sure of its spin.", "ωB97M-V": 5.02, "PBE0-D3(BJ)": 5.08, "r²SCAN-D4": 5.34, "B2GP-PLYP-D3(BJ)": 5.11, "CCSD(T)": 4.97}, {"member": "e⁻ + TaHF4 → TaHF3⁻ + F", "ωB97M-V": 4.77, "PBE0-D3(BJ)": 4.88, "r²SCAN-D4": 5.16, "B2GP-PLYP-D3(BJ)": 4.86, "CCSD(T)": 4.74}], "agreement": {"margin": 0.05, "all methods": {"on_each_member's_sign": {"agree": 2, "disagree": 0}, "on_each_pair's_order": {"agree": 1, "disagree": 0}}, "PBE0-D3(BJ) against ωB97M-V": {"on_each_member's_sign": {"agree": 2, "disagree": 0}, "on_each_pair's_order": {"agree": 1, "disagree": 0}, "mean_difference": 0.085, "mean_absolute_difference_as_percent_of_the_mean_size": 1.7, "mean_absolute_difference_in_changes_between_members_as_percent_of_their_mean_size": 20.0}, "r²SCAN-D4 against ωB97M-V": {"on_each_member's_sign": {"agree": 2, "disagree": 0}, "on_each_pair's_order": {"agree": 1, "disagree": 0}, "mean_difference": 0.355, "mean_absolute_difference_as_percent_of_the_mean_size": 7.3, "mean_absolute_difference_in_changes_between_members_as_percent_of_their_mean_size": 28.0}, "B2GP-PLYP-D3(BJ) against ωB97M-V": {"on_each_member's_sign": {"agree": 2, "disagree": 0}, "on_each_pair's_order": {"agree": 1, "disagree": 0}, "mean_difference": 0.09, "mean_absolute_difference_as_percent_of_the_mean_size": 1.8, "mean_absolute_difference_in_changes_between_members_as_percent_of_their_mean_size": 0.0}, "CCSD(T) against ωB97M-V": {"on_each_member's_sign": {"agree": 2, "disagree": 0}, "on_each_pair's_order": {"agree": 1, "disagree": 0}, "mean_difference": -0.04, "mean_absolute_difference_as_percent_of_the_mean_size": 0.8, "mean_absolute_difference_in_changes_between_members_as_percent_of_their_mean_size": 8.0}}}]}